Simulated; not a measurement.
{"formula": "La3Sb5O12", "space_group": "I-43m", "property": "spin–orbit splittings at the band edges", "method": {"name": "r²SCAN with spin–orbit coupling", "program": "dft", "known_error": "In our tests on 11 semiconductors with no atom heavier than tellurium, r²SCAN's split-off energies were typically 5% under the measured ones (in Carrier and Wei, arXiv:cond-mat/0403409), while its gaps are usually too narrow, and its spin splittings have had only one test against measurement (Sakano et al., arXiv:1205.3005)."}, "notes": ["The bands, and so the gap, were made self-consistent with spin–orbit coupling, with no atom moved.", "Coordinates of k are in the reciprocal axes of the conventional cell.", "The remaining notes are on the crystal's structure and ground state.", "The gap in r²SCAN is typically 20 to 30% too narrow, by our tests."], "values": {"r²SCAN_gap_without_the_coupling_eV": 3.65, "r²SCAN_gap_with_the_coupling_eV": 3.63, "valence_top_at": "near k = (0.25, 0.25, 0.25)", "conduction_bottom_at": "near k = (0.5, 0.46, 0.29)", "valence_spin_splitting_meV": 0, "conduction_spin_splitting_meV": 3}, "structure": {"cell": {"a": 11.192}, "sites": [["La", "12d", 0.25, 0.5, 0], ["Sb", "8c", 0.2495, 0.2495, 0.2495], ["Sb", "12e", 0.2798, 0, 0], ["O", "24g", 0.0965, 0.0965, 0.3894], ["O", "24g", 0.1372, 0.1372, 0.6693]], "relaxed_in": "r²SCAN", "starting_structure": "a calculated one from the Materials Project"}, "ground_state": {"method": "r²SCAN", "program": "dft", "energy_above_hull_meV_per_atom": 0, "magnetic_order": "none"}, "notes_on_the_results": {"notes": ["Without the coupling, neither edge is a threefold level that lies clear of the other bands, so no split-off energy is given.", "Spins at the valence edge: the band's two branches lie within 1 meV of each other. The edge is a valley away from the k-points at which time reversal makes them meet, so it has no linear coefficient.", "Spins at the conduction edge: the band's two branches lie 2.9 meV apart. The edge lies 0.165 Å⁻¹ from N, where time reversal makes them meet, and 6.8 meV lower than the band there. That is more than the splitting, so the edge has been moved by something else, and no linear coefficient describes it. Close to N the band's branches part by 2αk, with α of 0.13 eV Å across [0 0 1] and next to nothing along it, which doesn't count as the edge's."]}, "run_times": {"this_property": ["r²SCAN+SOC single point with band energies (40 atoms, 3×3×3 k-mesh, with a search for the band edges over many further k-points): 3.2 min on 16 vCPUs (AMD EPYC)."]}}